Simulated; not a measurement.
{"formula": "ZrPtGe", "space_group": "F-43m", "property": "relaxed structure and formation energy", "method": {"name": "r²SCAN", "program": "dft", "known_error": "On alloys and other crystals with few anions or none in our tests, it missed measured formation enthalpies by 0.05 eV per atom and volumes by 1.5% on average. Its competing phases and elements may have used any of our builds. Put on one zero, their energies agreed within 0.13 meV per atom in nine of ten, but about one magnetic run in fifty ended in another state."}, "notes": ["A learned potential took the relaxation's first steps, and DFT finished it. No distortion of lower symmetry was looked for, except any that an order of spins or orbitals brings, so the crystal may be unstable against one.", "The values with spin–orbit coupling rest on a further run, with no atom moved. All the others leave it out.", "The hull is built from a list of measured and predicted phases of these elements, in the same method. Most of those were relaxed by a learned potential and then loosely by DFT, which in a few left the potential's cell as it was.", "In our tests the cohesive energies of 22 transition metals missed by 0.4 eV per atom on average, and a compound carries its elements' errors in proportion.", "The formation energy is relative to ω-Zr (lower in r²SCAN than its usual form), fcc Pt and diamond Ge.", "In an intermetallic compound, boride, carbide or silicide of a transition metal, the gap in r²SCAN can be too wide as well as too narrow.", "With spin–orbit coupling a gap in r²SCAN is usually too narrow, so it needn't be nearer the real one than the gap without."], "values": {"formation_energy_eV_per_atom": -1.122, "energy_above_hull_meV_per_atom": 0, "cohesive_energy_eV_per_atom": 6.21, "band_gap_eV": 1.35, "gap_is_direct": false, "least_direct_gap_eV": 2.15, "density_g_per_cm3": 10.15, "volume_Å3_per_atom": 19.57, "magnetic_order": "none", "formation_energy_with_spin_orbit_eV_per_atom": -1.118, "band_gap_with_spin_orbit_eV": 1.19, "least_direct_gap_with_spin_orbit_eV": 2.04, "dimensions_of_bonding": 3, "is_polar": false, "nearest_neighbours_Å": {"Pt–Ge": 2.67, "Zr–Pt": 2.67}, "neighbours": {"Zr": "4 Pt at 2.67 Å and 6 Ge at 3.08 Å", "Pt": "4 Ge at 2.67 Å and 4 Zr at 2.67 Å", "Ge": "4 Pt at 2.67 Å and 6 Zr at 3.08 Å"}, "lowest_mixture_of_other_formulas": [{"formula": "ZrPt3", "space_group": "P6_3/mmc", "share_of_atoms": 0.444, "formation_energy_eV_per_atom": -1.119, "structure_is_from": "the Materials Project"}, {"formula": "ZrGe2", "space_group": "Cmcm", "share_of_atoms": 0.333, "formation_energy_eV_per_atom": -0.625, "structure_is_from": "the Materials Project"}, {"formula": "ZrGe", "space_group": "Pnma", "share_of_atoms": 0.222, "formation_energy_eV_per_atom": -0.875, "structure_is_from": "the Materials Project"}], "energy_above_that_mixture_meV_per_atom": -222}, "measured": ["Measured on ZrGePt (Pnma): volume 16.91 Å³/atom (295 K, diffraction)."], "structure": {"cell": {"a": 6.17}, "sites": [["Zr", "4a", 0, 0, 0], ["Pt", "4c", 0.25, 0.25, 0.25], ["Ge", "4b", 0.5, 0.5, 0.5]], "relaxed_in": "r²SCAN", "before_relaxation": {"source": "a calculated one from the Alexandria database", "space_group": "F-43m", "cell": {"a": 6.211}, "sites": [["Zr", "4a", 0, 0, 0], ["Pt", "4c", 0.25, 0.25, 0.25], ["Ge", "4b", 0.5, 0.5, 0.5]]}}, "notes_on_the_results": {"notes": ["Another structure of this formula, a measured one (COD 8103046) in space group Pnma, lies 58 meV per atom above the crystal.", "The relaxed crystal is itself among the listed phases, one built by analogy with a form of TiPtGe.", "No moments survive from a start with parallel spins.", "The band gap is indirect, from Γ to X. The least direct gap lies at X."]}, "run_times": {"relaxation_and_ground_state": ["r²SCAN single point, 3 runs (3 atoms): from 5 s (5×5×5 k-mesh) to 8 s (6×6×6 k-mesh, spin-polarised) on 4 vCPUs (AMD EPYC), summing to 19 s.", "r²SCAN relaxation (3 atoms, 6×6×6 k-mesh, 4 steps): 6 s on 4 vCPUs (AMD EPYC).", "r²SCAN single point with band energies, 2 runs (3 atoms, 6×6×6 k-mesh): 5 s (bands at 6 k-points) and 7 s (bands at 46 k-points) on 4 vCPUs (AMD EPYC).", "r²SCAN+SOC single point with band energies, 2 runs (3 atoms, 5×5×5 k-mesh): 6 s (bands at 9 k-points) and 7 s (with a search for the band edges over many further k-points) on 4 vCPUs (AMD EPYC).", "Together these used 3.3 vCPU-minutes."]}}